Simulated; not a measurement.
{"formula": "TmMn12", "space_group": "I-4m2", "property": "dilute substitutional solute", "of": {"solute": "Cu"}, "method": {"name": "r²SCAN supercell, relaxed in a fixed cell and corrected for its strain", "program": "our DFT code", "known_error": "In pure non-magnetic metals, plain r²SCAN missed 22 measured heats of solution by 0.13 eV on average and up to 0.5, 32 changes of volume by 0.6 Å³ and up to 3.8, with transition metals' the worst, and 18 bindings with a vacancy by 0.07 eV and up to 0.2, and all three heats at saturation were 0.3 to 0.7 eV too high; no compound was checked; no magnet was checked in this functional."}, "notes": ["One atom of Cu took the place of one of Mn or Tm in an antiferromagnetic supercell of 52 atoms that repeats every 10.0 Å, and the atoms were relaxed in the fixed cell. Each of four unlike sites was calculated.", "An element's sites are numbered in the order in which the structure lists them.", "The remaining notes are on the crystal's structure and ground state.", "Tm is calculated as trivalent, with its 4f electrons held in the core, so their moment and levels are left out. Its PAW file is pslibrary's, regenerated with an added f projector that was set by agreement with VASP.", "A non-collinear magnetic order, of which none was calculated, may be lower.", "r²SCAN can give a metal moments that are too large, or that the real one lacks, and can choose the wrong order.", "r²SCAN's large moments on Mn made several metals' volumes over 5% too large in our tests."], "caution": "The crystal's structure or ground state is in some doubt; see the notes after the results.", "structure": {"cell": {"a": 9.02, "c": 5.023}, "sites": [["Tm", "2a", 0, 0, 0], ["Mn", "8h", 0.2465, 0.7465, 0.25], ["Mn", "8i", 0.222, 0, 0.5274], ["Mn", "8i", 0.3513, 0, 0.0354]], "relaxed_in": "r²SCAN", "starting_structure": "a calculated one from the Materials Project"}, "values": {"replaces": "Mn", "site": ["Mn", "8h", 0.2465, 0.7465, 0.25], "heat_of_solution_from_its_element_eV": -0.22, "chemical_potential_of_the_replaced_atom_for_that_heat_from_its_element_eV": 0.0, "heat_of_solution_at_saturation_eV": 0.14, "change_of_volume_Å3_per_solute_atom": -3.2}, "ground_state": {"method": "r²SCAN", "program": "our DFT code", "energy_above_hull_meV_per_atom": 3, "magnetic_order_without_4f_moments": "antiferromagnetic", "kind_of_order_is_decided_in_this_method": false}, "notes_on_the_results": {"notes": ["Its heat of solution on Mn1 is −0.22 eV, counted from fcc Cu (space group Fm-3m), so dissolving it gives off heat. That is for the growth of the host that favours the solute most, with a chemical potential, counted from the element at 0 K, of 0.00 eV for Mn, in equilibrium with elemental Mn. The heat would be 0.09 eV on Mn2, 0.38 eV on Mn3 and 2.68 eV on Tm, in the growth that favours each. At saturation the heat on Mn1 is 0.14 eV, with chemical potentials, counted from the elements at 0 K, of −0.36 eV for Cu and 0.00 eV for Mn, in equilibrium with elemental Mn and solid Mn₂Cu from our own calculations. That heat depends on how stable solid Mn₂Cu really is, for which only a predicted structure was used. The higher the heat at saturation, the less dissolves.", "With the Cu on Mn1, relaxing moves the nearest atoms: 10 Mn by between 0.10 Å inwards and 0.03 Å outwards. The Cu ends 0.05 Å off the site, and as nearest neighbours has 10 Mn at 2.51 to 2.73 Å. By the cell's stress and the host's bulk modulus, each atom of Cu would shrink the crystal by 3.2 Å³, or 21% of a mean atom's volume. The Cu itself has next to no moment. The cell has a net moment of 4.36 μB.", "On Mn2 the Cu would change the volume by −3.0 Å³, has a moment of 0.11 μB, and has 10 Mn at 2.51 to 2.85 Å. On Mn3 it would change the volume by −3.1 Å³, has next to no moment, and has 11 Mn at 2.61 to 2.89 Å and 1 Tm at 3.10 Å. On Tm it would change the volume by −3.8 Å³, ends 0.85 Å off the site, has next to no moment, and has 8 Mn at 2.64 to 2.97 Å.", "No site between the atoms was calculated. Each cell was relaxed again after the Cu had been pushed 0.3 Å off its place, so that no symmetry could hold it. That lowered the cell's energy by 0.22 eV for the lone Cu on Tm, and the results above are for that form. A lower form may still have been missed. Zero-point motion and the entropy of vibrations are left out. The 4f electrons of Tm are held in the core, so their moments are left out, and their number can't change.", "The remaining notes are on the crystal's structure and ground state.", "The crystal's relaxation began in space group I4/mmm with 13 atoms in the primitive cell, and didn't keep that symmetry.", "The magnetic order is undecided, since the runs disagree on how the lowest states rank.", "Against the structure on which the magnetic orders were first compared, the lowest one's relaxation strains the crystal by up to 1.9% and shifts atoms by up to 0.18 Å."]}, "run_times": {"this_property": ["Choice of a supercell: 2 s on 16 vCPUs (AMD EPYC).", "Our DFT code, r²SCAN single point, 17 runs (spin-polarised): from 74 s (52 atoms, 3×3×3 k-mesh) to 15 min (52 atoms, 192 k-points) on 16 vCPUs, summing to 90 min.", "Our DFT code, r²SCAN single point (52 atoms, 192 k-points, spin-polarised): 15 min on 32 vCPUs (Intel Xeon).", "Our DFT code, r²SCAN relaxation in a fixed cell, 13 runs (52 atoms, 3×3×3 k-mesh, spin-polarised): from 84 s (5 steps) to 6.3 min (6 steps) on 16 vCPUs, summing to 52 min.", "Together these used 46 vCPU-hours.", "Its runs, timed or not, include those on the perfect crystal, but not any shared ones behind its elements' energies and its competing phases."]}}